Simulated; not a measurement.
{"what": "The passage of one Ga atom through graphene with a six-atom hole (one ring) whose 6 rim atoms each carry one H.", "series": ["Metals through graphene with a six-atom hole (one ring) whose 6 rim atoms each carry one H (the metal changes)", "Ga through openings in graphene (the opening changes)", "Ga through sheets with a six-atom hole (one ring) whose 6 rim atoms each carry one H (the sheet changes)"], "method": "Plane-wave PAW DFT in our DFT code, with a smooth cutoff about 510 eV, Gaussian smearing of 0.05 eV, a dipole correction and a search for lower electronic states at each minimum and top. Structures, and every value that names no other method, are from r²SCAN+rVV10 on a shifted 2×2 k-mesh, at its own lattice constant. The values of HSE06+rVV10, rev-vdW-DF2, RPBE are single points at those structures, and not their own minima or saddles. HSE06's rVV10 has our DFT code's own fitted damping. RPBE has no dispersion. Each value under energies includes the change that r²SCAN+rVV10 gave on a shifted 4×4 k-mesh. The periodic cell is neutral, with one guest, and the sheet free-standing, with no substrate, metal film or field. Energies are static, with no zero-point or thermal terms, and with collinear spin and no spin–orbit coupling.", "search": "The learned potential PET-MAD-S 1.6 proposed the structures: it dropped the atom on up to ten spots of each face (or of one, where they're alike) and put it at 16 random places in the sheet, all within 3.4 Å of the defect's middle, and relaxed 14 ways through, of which 2 had their minima relaxed in DFT. The minima and tops given here were then relaxed in r²SCAN+rVV10, with every atom free and the cell fixed, the tops by a climbing elastic band. The atom was also dropped into the widest channel in r²SCAN+rVV10 itself. The path is the lowest over all those hops, which may be joined through copies by symmetry. Hops that looked far lower than the highest weren't climbed. No path was tried on which the atom stays behind in place of one of the sheet's, so a lower route may exist. The landings and the path were chosen on the coarser k-mesh. In choosing the deepest minimum, one more within 0.15 eV of the lowest was also compared on the finer one.", "lab_check": "The barriers are unchecked, as we found no measured one for a metal's passage through a known opening. Against related measurements, mostly on supported sheets or bulk crystals, r²SCAN+rVV10 missed two of our marks. Taking a top under the free atom's energy plus 0.3 eV as passable, it gave 4 of 5 reported outcomes (3 of them inferred with DFT's help), but not the only one that was blocked, Au at bilayer silica. For K on graphene it gave a binding 46% (0.46 eV) stronger, and a height just over 7% lower, than those on graphite, against marks of 25% and 7%. It met our marks on 6 bond lengths in graphene's holes (1.2% off on average; 4 are EXAFS fits of N-doped carbon powders) and on adatoms' sites and magnetism (5 of 6 right, but not Co's site).", "known_errors": "The search can miss a lower path or minimum. A second one, with other random starts and twice the effort, moved 5 of 58 random cases' barriers by over 0.1 eV: one down by 0.4 eV (53%), and four up by 8 to 14%. Another learned potential led DFT to a barrier over 0.1 eV lower in 2 of 27 (by 4 to 5%), and to such a deeper minimum in 1 of 28 (by 7% of its binding). Cells about twice as large moved 10 barriers by 0.05 eV on average (1.5% of their mean, but 45% of the smallest), and their binding energies by up to 7%, though the cases that depend most on the k-mesh weren't among them. In 4 cases VASP, on the same structures, differed by up to 0.02 eV in the barrier (at most 8%) and up to 0.13 eV in the binding energy (29% of that one).", "definitions": "A minimum counts if the guest has pulled none of the sheet's atoms from its place and lies within 4.2 Å of the defect's axis, or else only where no other was found. A landing is the lowest such one that an atom dropped from that side relaxed into, which can lie within the sheet, or at which the proposed paths stopped at over 0.5 Å from the middle on that side, if the way from there has the same top. A barrier is the path's top over that landing, so it leaves out the energy to get away again afterwards. The binding energy is the free atom's and the empty sheet's, less that of the deepest minimum that counts, which needn't lie on the path. A height is over the sheet's middle plane, as that lies about the atom. The solid metal is α-Ga.", "empty_sheet": {"cell": "C66H6", "unstrained_lattice_constant_A": 2.455, "faces_are_alike": true, "widest_straight_channel_radius_to_the_nuclei_A": 1.82, "buckling_A": 0.02, "cell_moment_muB": {"r²SCAN+rVV10": 0.0, "HSE06+rVV10": 0.0, "rev-vdW-DF2": 0.0, "RPBE": 0.0}, "work_function_of_the_upper_face_eV": 4.26, "about": "This is the lowest form that was found from starts near the plain cut. One whose atoms have hopped to other sites could be lower.", "largest_move_as_the_opening_relaxed_A": 0.13}, "free_atom_moment_muB": {"r²SCAN+rVV10": 1.0, "HSE06+rVV10": 1.0, "rev-vdW-DF2": 1.0, "RPBE": 1.0}, "energies": {"barrier_from_above_eV": {"r²SCAN+rVV10": 1.77, "HSE06+rVV10": 1.88, "rev-vdW-DF2": 1.8, "RPBE": 1.77}, "binding_energy_eV": {"r²SCAN+rVV10": 1.16, "HSE06+rVV10": 1.12, "rev-vdW-DF2": 1.16, "RPBE": 0.67}, "top_over_the_free_atom_eV": {"r²SCAN+rVV10": 0.61, "HSE06+rVV10": 0.76, "rev-vdW-DF2": 0.64, "RPBE": 1.1}, "deepest_minimum_over_the_solid_metal_eV": {"r²SCAN+rVV10": 1.87}, "top_over_the_solid_metal_eV": {"r²SCAN+rVV10": 3.64}, "deepest_minimum_over_an_adatom_on_the_perfect_sheet_eV": {"r²SCAN+rVV10": -0.18, "HSE06+rVV10": -0.12, "rev-vdW-DF2": -0.14, "RPBE": -0.19}, "top_over_an_adatom_on_the_perfect_sheet_eV": {"r²SCAN+rVV10": 1.59, "HSE06+rVV10": 1.76, "rev-vdW-DF2": 1.66, "RPBE": 1.58}}, "agreement": {"barrier_from_above": "The 4 functionals span 0.11 eV (6% of r²SCAN+rVV10's value), and agree on the sign.", "binding_energy": "The 4 functionals span 0.49 eV (42% of r²SCAN+rVV10's value), and agree on the sign.", "top_over_the_free_atom": "The 4 functionals span 0.49 eV (80% of r²SCAN+rVV10's value), and agree on the sign."}, "rates": {"about": "log₁₀ of the passages a second of an atom at the upper landing, by Arrhenius's law with an assumed, and not calculated, attempt frequency of 10¹³ per second. It leaves out getting away on the far side, and the atom's leaving by easier ways.", "at_100_C": {"r²SCAN+rVV10": -10.9, "HSE06+rVV10": -12.4, "rev-vdW-DF2": -11.3, "RPBE": -10.9, "spread_in_decades": 1.5}, "at_400_C": {"r²SCAN+rVV10": -0.3, "HSE06+rVV10": -1.1, "rev-vdW-DF2": -0.5, "RPBE": -0.3, "spread_in_decades": 0.8}}, "landing_from_above": {"height_A": 2.02, "nearest_neighbours_A": {"C": [2.48, 2.49, 2.52, 2.53]}, "guest_hirshfeld_moment_muB": 0.24, "guest_bader_charge_e": 0.47, "largest_move_of_a_sheet_atom_A": 0.56, "cell_moment_muB": {"r²SCAN+rVV10": 1.0, "HSE06+rVV10": 1.0, "rev-vdW-DF2": 0.0, "RPBE": 0.82}, "work_function_of_the_upper_face_eV": 3.87}, "top_of_the_path": {"height_A": -0.26, "nearest_neighbours_A": {"H": [2.04, 2.07, 2.1], "C": [2.11]}, "guest_hirshfeld_moment_muB": 0.18, "guest_bader_charge_e": 0.53, "largest_move_of_a_sheet_atom_A": 1.7, "cell_moment_muB": {"r²SCAN+rVV10": 1.0, "HSE06+rVV10": 1.0, "rev-vdW-DF2": 0.99, "RPBE": 1.0}, "work_function_of_the_upper_face_eV": 4.14, "energy_of_bending_the_sheet_alone_eV": 2.01}, "path": {"about": "From above to below, in r²SCAN+rVV10, without the finer mesh. Energies count from the landing from above, and the images' include the smearing's entropy.", "steps": [{"minimum_eV": 0.0, "height_A": 2.02, "nearest_neighbours_A": {"C": [2.48, 2.49, 2.52, 2.53]}}, {"hop": "climbed", "top_eV": 1.78, "images_height_A": [2.02, 2.1, 1.96, -0.26, -1.28, -1.46, -1.89, -2.13, -2.01], "images_eV": [0.02, 0.09, 0.02, 1.78, 1.45, 0.94, 0.2, 0.12, 0.02], "images_cell_moment_muB": [1.0, 1.0, 1.0, 1.0, 1.0, 1.0, 1.0, 1.0, 1.0], "its_dips_relaxed": [{"minimum_eV": 0.0, "height_A": 2.02, "nearest_neighbours_A": {"C": [2.48, 2.48, 2.52, 2.53]}}]}, {"minimum_eV": 0.0, "height_A": -2.02, "nearest_neighbours_A": {"C": [2.48, 2.49, 2.52, 2.53]}}], "crosses_this_far_from_the_axis_A": 0.7}, "structures": {"about": "Cartesian positions in Å, from r²SCAN+rVV10, of the guest and of 24 of the sheet's atoms about its way.", "cell": [[14.728, 0.0, 0.0], [-7.364, 12.755, 0.0], [0.0, 0.0, 14.0]], "empty": ["C -1.22 3.55 0.00", "C 0.00 2.89 -0.01", "C 2.47 -2.83 0.00", "C 2.51 -1.45 0.00", "C 2.51 1.45 -0.01", "C 3.69 0.72 0.00", "C 1.22 3.55 -0.01", "C 2.47 2.83 -0.01", "C 3.69 -0.72 0.00", "C -3.69 0.72 0.00", "C -2.47 -2.83 0.01", "C -1.22 -3.55 0.01", "C -3.69 -0.72 0.00", "C -2.51 -1.45 0.01", "C -2.50 1.45 0.00", "C -2.47 2.83 0.00", "C 0.00 -2.89 0.01", "C 1.22 -3.55 0.00", "H -1.57 -0.91 0.01", "H -1.57 0.91 0.00", "H 0.00 1.82 -0.01", "H 1.57 0.91 -0.01", "H 1.57 -0.91 0.00", "H 0.00 -1.82 0.01"], "landing_from_above": ["Ga -2.55 0.01 1.85", "C -1.22 3.56 -0.02", "C 0.00 2.89 0.03", "C 2.47 -2.83 0.09", "C 2.51 -1.45 0.13", "C 2.51 1.45 0.14", "C 3.69 0.72 0.12", "C 1.22 3.55 0.07", "C 2.47 2.83 0.10", "C 3.69 -0.72 0.12", "C -3.70 0.72 -0.23", "C -2.46 -2.84 -0.10", "C -1.22 -3.56 -0.04", "C -3.70 -0.72 -0.23", "C -2.48 -1.43 -0.23", "C -2.48 1.43 -0.22", "C -2.46 2.84 -0.09", "C 0.00 -2.89 0.01", "C 1.22 -3.55 0.06", "H -1.58 -0.94 -0.55", "H -1.58 0.94 -0.55", "H -0.01 1.81 0.06", "H 1.57 0.91 0.17", "H 1.57 -0.91 0.17", "H -0.01 -1.81 0.03"], "top_of_the_path": ["Ga -0.68 -0.27 -0.38", "C -1.22 3.57 0.47", "C 0.01 2.92 0.58", "C 2.49 -2.84 -0.36", "C 2.53 -1.45 -0.31", "C 2.51 1.44 0.23", "C 3.69 0.72 0.06", "C 1.23 3.57 0.41", "C 2.48 2.83 0.30", "C 3.69 -0.72 -0.10", "C -3.70 0.71 0.16", "C -2.45 -2.84 -0.41", "C -1.23 -3.58 -0.50", "C -3.69 -0.69 -0.08", "C -2.47 -1.38 -0.50", "C -2.54 1.45 0.45", "C -2.47 2.84 0.40", "C 0.02 -2.96 -0.73", "C 1.24 -3.58 -0.46", "H -2.24 -1.05 -1.55", "H -1.71 0.93 0.92", "H 0.03 1.86 0.74", "H 1.58 0.90 0.27", "H 1.60 -0.90 -0.41", "H 0.07 -2.00 -1.23"]}, "run_times": ["relaxation with r²SCAN+rVV10 in our DFT code (2 atoms): 4 s on 8 vCPUs (AMD EPYC).", "starting structures, relaxed by the learned potential PET-MAD-S 1.6 (72 atoms): 65 s on 4 vCPUs (AMD EPYC).", "r²SCAN+rVV10 relaxations in our DFT code, with searches for lower electronic states, 12 runs (72 to 73 atoms): 57 to 525 s each on 16 vCPUs (AMD EPYC).", "a search for resting places and paths, by the learned potential PET-MAD-S 1.6 (73 atoms): 1,212 s on 8 vCPUs (AMD EPYC).", "r²SCAN+rVV10 climbing elastic band in our DFT code, with a search for lower electronic states at its top, 2 runs (73 atoms): 1,415 to 1,763 s each on 16 vCPUs (AMD EPYC).", "single points in our DFT code, with searches for lower electronic states, by r²SCAN+rVV10, rev-vdW-DF2, RPBE, 5 runs (1 to 73 atoms): 174 to 967 s each on 16 vCPUs (AMD EPYC, AMD EPYC 9755).", "HSE06+rVV10 single point in our DFT code, started from r²SCAN+rVV10's, with searches for lower electronic states, 4 runs (1 to 73 atoms): 23 to 38 s each on one H200.", "single points in our DFT code, with searches for lower electronic states, by r²SCAN+rVV10 (72 atoms): 230 s on 16 vCPUs (AMD EPYC).", "r²SCAN+rVV10 relaxation of the solid metal in our DFT code (4 atoms): 29 s on 8 vCPUs (Intel Xeon)."]}